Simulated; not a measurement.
{"formula": "Y3In3HfSe8", "space_group": "R-3m", "property": "spin–orbit splittings at the band edges", "method": {"name": "r²SCAN with spin–orbit coupling", "program": "dft", "known_error": "In our tests on 11 semiconductors with no atom heavier than tellurium, r²SCAN's split-off energies were typically 5% under the measured ones (in Carrier and Wei, arXiv:cond-mat/0403409), while its gaps are usually too narrow, and its spin splittings have had only one test against measurement (Sakano et al., arXiv:1205.3005)."}, "notes": ["The bands, and so the gap, were made self-consistent with spin–orbit coupling, with no atom moved.", "The crystal has an inversion, which with time reversal keeps every level twofold, so no band's spins are split.", "Coordinates of k are in the reciprocal axes of the conventional cell."], "caution": "The crystal's structure or ground state is in some doubt; see the notes after the results.", "values": {"r²SCAN_gap_without_the_coupling_eV": 0.34, "r²SCAN_gap_with_the_coupling_eV": 0.32, "valence_top_at": "zone-boundary point k = (0, 0, 1.5)", "conduction_bottom_at": "zone-boundary point k = (0, 0, 1.5)", "valence_spin_splitting_meV": 0, "valence_spin_splitting_coefficient_α_eV_Å": 0, "conduction_spin_splitting_meV": 0, "conduction_spin_splitting_coefficient_α_eV_Å": 0}, "structure": {"cell": {"a": 8.061, "c": 23.005}, "sites": [["Y", "9d", 0.5, 0, 0.5], ["In", "9e", 0.5, 0, 0], ["Hf", "3b", 0, 0, 0.5], ["Se", "6c", 0, 0, 0.2371], ["Se", "18h", 0.1578, 0.8422, 0.5682]], "relaxed_in": "r²SCAN+rVV10", "starting_structure": "a calculated one from the Alexandria database"}, "ground_state": {"method": "r²SCAN+rVV10", "program": "dft", "energy_above_hull_meV_per_atom": 38, "magnetic_order": "none"}, "notes_on_the_results": {"notes": ["Without the coupling, neither edge is a threefold level that lies clear of the other bands, so no split-off energy is given.", "The remaining notes are on the crystal's structure and ground state.", "In r²SCAN+rVV10, a gap as narrow as this crystal's is often half the real one, or less."]}, "run_times": {"this_property": ["r²SCAN single point, 2 runs (15 atoms): 9 s (25 k-points) and 16 s (108 k-points) on 4 vCPUs (AMD EPYC).", "r²SCAN single point with band energies (15 atoms, 4×4×4 k-mesh, bands at 52 k-points): 16 s on 16 vCPUs (AMD EPYC).", "r²SCAN single point with band energies (15 atoms, 4×4×4 k-mesh, bands at 22 k-points): 30 s on 4 vCPUs (AMD EPYC).", "r²SCAN+SOC single point with band energies (15 atoms, 50 k-points, with a search for the band edges over many further k-points): 29 s on 16 vCPUs (AMD EPYC).", "Together these used 16 vCPU-minutes."]}}